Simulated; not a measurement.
{"formula": "Ag7Zn2Ga2", "space_group": "Imm2", "property": "electric field gradients and quadrupole couplings", "method": {"name": "r²SCAN", "program": "dft", "known_error": "In our tests on 74 crystals, 83 quadrupole couplings of various elements lay typically 10% from the measured ones, and within 25% four times in five, though small ones can be far off."}, "notes": ["The gradients are for atoms at rest. Vzz is the tensor's principal value of largest size. A coupling is the size of eQVzz/h, for the isotope's tabulated quadrupole moment Q (Stone, IAEA, INDC(NDS)-0833, 2021). A site's number counts its element's sites in the structure's order."], "caution": "Some of these results are doubtful; see the notes after them.", "values": {"sites": {"Ag1": {"Vzz_1e21_V_per_m2": -2.23, "asymmetry": 0.81}, "Ag2": {"Vzz_1e21_V_per_m2": -1.58, "asymmetry": 0.81}, "Ag3": {"Vzz_1e21_V_per_m2": 3.18, "asymmetry": 0.23}, "Ag4": {"Vzz_1e21_V_per_m2": 3.0, "asymmetry": 0.75}, "Zn1": {"Vzz_1e21_V_per_m2": 0.77, "asymmetry": 0.58, "isotope": "67Zn", "quadrupole_coupling_size_MHz": 2.28, "highest_NQR_line_MHz": 0.645}, "Zn2": {"Vzz_1e21_V_per_m2": 1.17, "asymmetry": 0.07, "isotope": "67Zn", "quadrupole_coupling_size_MHz": 3.45, "highest_NQR_line_MHz": 1.03}, "Ga": {"Vzz_1e21_V_per_m2": 3.92, "asymmetry": 0.23, "Vzz_axis": "at 63° to its shortest bond (to Ag)", "isotope": "69Ga", "quadrupole_coupling_size_MHz": 16.2, "highest_NQR_line_MHz": 8.18}}}, "structure": {"cell": {"a": 4.401, "b": 11.564, "c": 7.21}, "sites": [["Ag", "2a", 0, 0, 0], ["Ag", "4d", 0, 0.1383, 0.3248], ["Ag", "4d", 0, 0.3444, 0.5432], ["Ag", "4d", 0, 0.3629, 0.1318], ["Zn", "2a", 0, 0, 0.6255], ["Zn", "2b", 0, 0.5, 0.8254], ["Ga", "4d", 0, 0.2065, 0.8365]], "relaxed_in": "r²SCAN", "starting_structure": "a calculated one from the Alexandria database"}, "ground_state": {"method": "r²SCAN", "program": "dft", "energy_above_hull_meV_per_atom": 52, "magnetic_order": "none"}, "notes_on_the_results": {"notes": ["By Löwdin's projections, Ga's p orbital along the axis of Vzz holds 0.93 electrons, and the two across it 1.01 each on average. These counts move charge from anions to cations, so they compare only between sites with like neighbours, and to about 0.03 electron. In our tests an imbalance of under 0.2 electron followed the gradient poorly.", "At Ag1, Ag2, Ag3, Ag4, Zn1 and Zn2, a coarser mesh of k-points may change the gradient by up to a quarter, or by 0.04 × 10²¹ V/m² where it is small.", "Where the asymmetry is near 1, Vzz's sign and axis say little."]}, "run_times": {"this_property": ["r²SCAN single point with electric field gradients (11 atoms, 1,080 k-points): 26 s on 16 vCPUs (AMD EPYC).", "r²SCAN single point with electric field gradients (11 atoms, 540 k-points): 60 s on 4 vCPUs (AMD EPYC).", "r²SCAN single point (11 atoms, 540 k-points): 1.9 min on 4 vCPUs (Intel Xeon).", "Together these used 19 vCPU-minutes."]}}